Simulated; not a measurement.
{"formula": "MgTaPd4", "space_group": "C2/m", "property": "optical response and colour of a metal", "method": {"name": "r²SCAN", "program": "dft", "known_error": "In our tests on 21 metals, its reflectance near 633 nm missed the measured one by 4 percentage points in the median, but by 19 to 28 in copper, TiN and AuAl₂, and in an earlier test by 38 in VN."}, "notes": ["The spectrum is that of independent particles, without local fields or spin–orbit coupling. The free electrons' damping isn't calculated, but taken as 0.1 eV. The transitions between bands are smeared by 0.1 eV, and their lifetimes, which would smooth peaks and dips, are left out.", "A reflectance is a flat surface's at normal incidence, and the colour is that of its mirror reflection in daylight. They and ε are means over polarisations. The film is free-standing and has that mean ε, and the sunlight is AM1.5G. The sphere is far smaller than the wavelength, and a value for a range is a mean over photon energy.", "The lowest plasmon is taken as the first energy at which ε₁ rises through zero with an ε₂ under 2, or under 5 if that zero is sharp. The strongest peak of energy loss can lie far higher. Over 8 eV ε₁ often grazes zero, so the plasmon can be many eV wide, and another zero could have counted. Its energy hasn't been tested against measurement."], "structure": {"cell": {"a": 9.381, "b": 2.871, "c": 7.567, "beta": 113.85}, "sites": [["Mg", "2a", 0, 0, 0], ["Ta", "2c", 0, 0, 0.5], ["Pd", "4i", 0.3336, 0, 0.6654], ["Pd", "4i", 0.3378, 0, 0.1695]], "relaxed_in": "r²SCAN", "starting_structure": "a calculated one from the Alexandria database"}, "values": {"unscreened_plasma_energy_of_free_electrons_eV": 4.77, "least_unscreened_plasma_energy_over_polarisations_eV": 3.76, "polarisation_of_plasmon_and_onset": "in the direction in which the crystal conducts best", "lowest_plasmon_eV": 10.17, "interband_onset_eV": null, "reflectance_percent": {"450 nm": 52, "550 nm": 54, "633 nm": 54, "650 nm": 53}, "permittivity_at_633_nm": {"ε1": 2.6, "ε2": 22}, "interband_ε2": {"0.5 eV": 72, "0.75 eV": 58, "1 eV": 37, "1.25 eV": 23, "1.5 eV": 19, "2 eV": 22, "3 eV": 18, "5 eV": 7.1}, "colour_CIELAB": {"L*": 78, "a*": 0, "b*": 1, "C*": 1}, "sunlight_absorbed_by_an_opaque_piece_percent": 40, "daylight_through_a_10_nm_film_percent": 22, "width_of_hyperbolic_range_eV": 0.0, "absorption_of_a_small_sphere_in_water_um2_per_um3": {"400 to 700 nm": 13, "700 to 1350 nm": 5.7}, "mean_interband_ε2_from_800_to_2500_nm": 40}, "ground_state": {"method": "r²SCAN", "program": "dft", "energy_above_hull_meV_per_atom": 87, "magnetic_order": "none"}, "notes_on_the_results": {"notes": ["The free electrons' plasma energy is 4.77 eV (6.1 along b, 4.1 nearly perpendicular to the bc plane and 3.8 at 4° from c). The plasmon is given for light polarised in the direction in which the crystal conducts best. With the transitions between bands, the lowest plasmon lies at 10.17 eV, where that polarisation's ε₁ rises through zero and ε₂, with the free electrons' part, is 1.9.", "For light polarised in the direction in which the crystal conducts best, the ε₂ of the transitions between bands is already over 1 at 0.3 eV, the lowest energy that is looked at, so no onset is given. A clear window, in which it stays under 1 just above the plasmon, is looked for only where the plasmon lies under 5 eV.", "At 633 nm, by axis, ε is −1.2 + 20i along b, 3.1 + 18i at 6° from a and 6.0 + 29i nearly perpendicular to the ab plane. Depending on the polarisation, the reflectance runs from 49 to 57%, a contrast of 8 points.", "The absorption of a small sphere of it in water has no strong, clear peak between 0.5 and 5 eV, but rises to 75 μm² per μm³ by 5 eV. The sphere's plasmon needs ε₁ near −3.5 and a small ε₂.", "From 1.43 eV to 3.16 eV, ε₁ is negative for one polarisation and positive for another, and that is the widest of several such stretches. But to count as hyperbolic it has to be larger in size than ε₂ in both, and no such range is 0.05 eV wide. Within that stretch it comes nearest at 2.52 eV, where ε is −4.3 + 17i along b and 6.1 + 17i at 5° from a."]}, "run_times": {"this_property": ["r²SCAN single point with independent-particle optics (6 atoms, 675 k-points, 104 bands, k·p interpolation between the k-points): 1.8 min on 4 vCPUs (Intel Xeon)."]}}